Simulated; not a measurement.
{"formula": "K3ZnNi2F9", "space_group": "P4/mmm", "property": "relaxed structure and formation energy", "method": {"name": "r²SCAN+U (U = 2.4 eV on Ni)", "program": "dft", "known_error": "On oxides and halides with a U in our tests, it missed measured formation enthalpies by 0.03 eV per atom and volumes by 1% on average. Its competing phases and elements may have used any of our builds. Put on one zero, their energies agreed within 0.13 meV per atom in nine of ten, but about one magnetic run in fifty ended in another state."}, "notes": ["A learned potential took the relaxation's first steps, and DFT finished it. No distortion of lower symmetry was looked for, except any that an order of spins or orbitals brings, so the crystal may be unstable against one.", "The hull is built from a list of measured and predicted phases of these elements, in the same method. Most of those were relaxed by a learned potential and then loosely by DFT, which in a few left the potential's cell as it was.", "The energies of the metals with a U, and of O₂, F₂ and Cl₂, each have a shift that is fitted to measured formation enthalpies.", "In our tests on fluorides of Cr and Co, the method favoured the metal's higher valence by about 0.2 eV per metal atom, which bears on the energy above the hull.", "A label such as K1 counts that element's sites, in the structure's order.", "The formation energy is relative to bcc K, hcp Zn, Ni's fitted energy and F₂'s fitted energy.", "Our list of phases has no other structure of this formula, so none was compared.", "Its gap is called direct or indirect in the zone of the magnetic cell, which is twice as large as the crystal's primitive cell and folds its bands.", "In our tests on five chlorides and bromides, the gap in r²SCAN with a U was up to 1.5 eV too narrow. We have tested no fluoride, whose gap may be several eV too narrow.", "r²SCAN+U can choose the wrong magnetic order, or give one to a crystal that really has none."], "structure": {"cell": {"a": 4.024, "c": 12.082}, "sites": [["K", "1a", 0, 0, 0], ["K", "2g", 0, 0, 0.3315], ["Zn", "1d", 0.5, 0.5, 0.5], ["Ni", "2h", 0.5, 0.5, 0.1661], ["F", "1c", 0.5, 0.5, 0], ["F", "2e", 0, 0.5, 0.5], ["F", "2h", 0.5, 0.5, 0.3317], ["F", "4i", 0, 0.5, 0.1661]], "relaxed_in": "r²SCAN+U (U = 2.4 eV on Ni)", "before_relaxation": {"source": "a calculated one, made by putting other elements into a structure from the Materials Project or the Crystallography Open Database and relaxing it with the learned potential PET-OMat", "space_group": "P4/mmm", "cell": {"a": 4.086, "c": 12.284}, "sites": [["K", "1a", 0, 0, 0], ["K", "2g", 0, 0, 0.3304], ["Zn", "1d", 0.5, 0.5, 0.5], ["Ni", "2h", 0.5, 0.5, 0.1652], ["F", "1c", 0.5, 0.5, 0], ["F", "2e", 0, 0.5, 0.5], ["F", "2h", 0.5, 0.5, 0.3303], ["F", "4i", 0, 0.5, 0.1653]]}}, "values": {"formation_energy_eV_per_atom": -2.732, "energy_above_hull_meV_per_atom": 1, "band_gap_eV": 4.79, "gap_is_direct": false, "least_direct_gap_eV": 4.82, "density_g_per_cm3": 4.0, "volume_Å3_per_atom": 13.04, "magnetic_order": "antiferromagnetic", "kind_of_order_is_decided_in_this_method": true, "net_moment_μB_per_formula_unit": 0.0, "dimensions_of_bonding": 3, "is_polar": false, "nearest_neighbours_Å": {"Ni–F": 2.0, "Zn–F": 2.01, "K–F": 2.84}, "neighbours": {"K1 and K2": "12 F at 2.84 to 2.86 Å [KF₁₂ cuboctahedron]", "Zn": "6 F (4 at 2.01 and 2 at 2.03 Å) [ZnF₆ octahedron]", "Ni": "6 F (1 at 2.00 and 5 at 2.01 Å) [NiF₆ octahedron]", "F1 and F4": "2 Ni at 2.01 Å (180° apart) and 4 K at 2.84 to 2.85 Å", "F2": "2 Zn at 2.01 Å (180° apart) and 4 K at 2.86 Å", "F3": "1 Ni at 2.00 Å, 1 Zn at 2.03 Å (Ni–F–Zn 180°) and 4 K at 2.85 Å"}, "shortest_distances_of_other_pairs_Å": {"K–Ni": 3.48, "K–Zn": 3.5}, "lowest_mixture_of_other_formulas": [{"formula": "KNiF3", "space_group": "Pm-3m", "share_of_atoms": 0.667, "formation_energy_eV_per_atom": -2.675, "structure_is_from": "the Materials Project"}, {"formula": "KZnF3", "space_group": "Pm-3m", "share_of_atoms": 0.333, "formation_energy_eV_per_atom": -2.848, "structure_is_from": "the Materials Project"}], "energy_above_that_mixture_meV_per_atom": 1}, "notes_on_the_results": {"notes": ["Through its 6 F, Zn shares corners with 4 Zn (Zn–F–Zn 180°) and 2 Ni. Through its 6 F, Ni shares corners with 1 Zn and 5 Ni (Ni–F–Ni 180°). That count leaves out K.", "Occupations of the d shells' natural orbitals, out of 1 for each spin, with U = 2.4 eV on Ni: Ni, majority 1.00 × 3, 0.99 × 2 and minority 1.00 × 3, 0.11, 0.10."]}, "run_times": {"relaxation_and_ground_state": ["The learned potential PET-OMat, first guess at the structure, which DFT may not use (15 atoms): 10 s on 4 vCPUs (AMD EPYC).", "r²SCAN+U single point, 18 runs: from 5 s (15 atoms, 32 k-points, light settings) to 22 s (15 atoms, 243 k-points, spin-polarised) on 4 vCPUs, summing to 3.7 min.", "r²SCAN+U single point (30 atoms, 100 k-points, spin-polarised): 9 s on 16 vCPUs (AMD EPYC).", "r²SCAN+U relaxation (15 atoms, 50 k-points, spin-polarised, 5 steps): 27 s on 4 vCPUs (Intel Xeon).", "r²SCAN+U single point with band energies, 2 runs (30 atoms, 100 k-points, spin-polarised): 16 s (bands at 29 k-points) and 36 s (bands at 13 k-points) on 16 vCPUs.", "Together these used 33 vCPU-minutes."]}}